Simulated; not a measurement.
{"formula": "FeSe", "space_group": "P4/nmm", "property": "sound speeds, the Debye temperature, and rough estimates of the thermal conductivity", "method": {"name": "Christoffel's equation for sound, starting from the crystal as relaxed in r²SCAN", "program": "dft", "run_in": "r²SCAN", "by_quantity": ["Debye temperature, longitudinal speed of sound, transverse speed of sound: r²SCAN, from the elastic constants"], "in_general": "The elastic constants, from strained cells in the ground state's own method, give the speeds and the Debye temperature. Cahill's model gives the conductivity of a glass, and Slack's formula a rough one for the crystal, with no scattering calculated and the anharmonicity guessed from Poisson's ratio. In our test on 51 measured crystals, with r²SCAN's elastic constants, Slack's was typically off by a factor of 2.6, either way. The ground state's own program gives the stresses. Our own scripts fit the elastic constants to them, and apply the published formulas.", "caveats": ["r²SCAN has no long-range dispersion forces, so any speed that rests on contacts between neutral layers, chains or molecules is unsure."]}, "notes": ["r²SCAN has no long-range dispersion forces, so any speed that rests on contacts between neutral layers, chains or molecules is unsure."], "structure": {"origin_choice": 2, "cell": {"a": 3.936, "c": 5.76}, "sites": [["Fe", "2a", 0.75, 0.25, 0], ["Se", "2c", 0.25, 0.25, 0.2481]], "relaxed_in": "r²SCAN", "starting_structure": "a measured one from the Crystallography Open Database"}, "values": {"longitudinal_sound_speed_of_a_polycrystal_in_km/s": 2.76, "shear_sound_speed_of_a_polycrystal_in_km/s": 1.67, "Debye_mean_of_the_sound_speeds_in_km/s": 1.63, "highest_sound_speed_in_any_direction_in_km/s": 4.08, "lowest_sound_speed_in_any_direction_in_km/s": 1.16, "acoustic_impedance_of_a_polycrystal_in_MRayl": 13.8, "Debye_temperature_from_the_elastic_constants_in_K": 173, "least_lattice_thermal_conductivity_at_300_K_by_Cahill's_model_in_W/(m_K)": 0.42, "lattice_thermal_conductivity_at_300_K_by_Slack's_formula_in_W/(m_K)": 2.4}, "notes_on_the_results": {"notes": ["Sound, from the elastic constants by the DFT code's r²SCAN: in a polycrystal 2.76 km/s lengthwise and 1.67 in shear, from a bulk modulus of 19.5 GPa, a shear modulus of 14.0 GPa and a density of 5.02 g/cm³. Its acoustic impedance is 13.8 MRayl.", "The three waves' speeds in km/s are 3.67, 2.73 and 1.16 along a; 1.74, 1.16 and 1.16 along c. Over all directions they range from 1.16 to 4.08.", "Debye temperature: 173 K, from a mean speed of 1.63 km/s, which is over the single crystal's directions and weights the slowest waves most.", "Cahill's model gives 0.42 W/(m K) at 300 K for the conductivity that its lattice would have as a glass, which is roughly the least that it could have.", "Slack's formula gives 2.4 W/(m K) at 300 K, for 4 atoms in the primitive cell and a Grüneisen parameter of 1.33, which is only guessed from Poisson's ratio, 0.21. No scattering of phonons was calculated."]}, "run_times": {"this_calculation": ["r²SCAN relaxation in a fixed cell for the elastic constants, 7 runs (8 atoms, 320 k-points, spin-polarised): from 6 s (1 step) to 23 s (4 steps) on 16 vCPUs (AMD EPYC), summing to 1.9 min."]}}